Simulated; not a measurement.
{"formula": "SrCoSn2", "space_group": "Cmcm", "property": "magnetic ground state among collinear orders", "method": {"name": "r²SCAN", "program": "dft", "known_error": "On metals of V to Ni other than oxides and halides in our tests, it told rightly whether a magnet has a net moment or is an antiferromagnet in 82 of 96, made strong magnets' net moments 14% too large on average, and gave moments to 13 of 22 that have no magnetic order. Its competing phases and elements may have used any of our builds. Put on one zero, their energies agreed within 0.13 meV per atom in nine of ten, but about one magnetic run in fifty ended in another state."}, "notes": ["The moments are spins alone, and a site's is that within a sphere whose radius is about 0.4 of its atom's shortest bond.", "The values with spin–orbit coupling rest on a further run, with no atom moved and the spins started along c. All the others leave it out.", "r²SCAN puts the magnetic metals Cr, Fe and Co too low in energy beside many of their compounds, so one that has been made can seem unstable, most of all where that element is among its competing phases.", "Plain r²SCAN's moments in the antiferromagnetic metals that we tested were about right where the measured ones are large, but 1 to 2 μB too high where those are about 2 μB or less. Plain r²SCAN also gives moments, small or large, to many metals that have no magnetic order."], "caution": "Some of these results are doubtful; see the notes after them.", "structure": {"cell": {"a": 4.231, "b": 11.944, "c": 7.516}, "sites": [["Sr", "4c", 0, 0.057, 0.25], ["Co", "4c", 0, 0.7837, 0.25], ["Sn", "8f", 0, 0.3384, 0.0534]], "relaxed_in": "r²SCAN", "starting_structure": "a guess, made by putting other elements into a known structure and scaling its cell"}, "values": {"magnetic_order": "antiferromagnetic", "kind_of_order_is_decided_in_this_method": true, "net_moment_μB_per_formula_unit": 0.0, "site_moments_μB": {"Co": [1.06, -1.06]}, "with_spin_orbit": {"sizes_of_spin_moments_μB": {"Co": 1.02}}, "without_it_on_the_same_k_points": {"sizes_of_spin_moments_μB": {"Co": 1.02}}, "list_of_orders": [{"order": "the ground state's order (spins opposed in none of the Co–Co pairs at 4.24 Å, none at 4.38 Å and all at 6.36 Å)", "energy_meV_per_magnetic_atom": -25}, {"order": "spins opposed in all of the Co–Co pairs at 4.24 Å, half at 4.38 Å and half at 6.36 Å", "energy_meV_per_magnetic_atom": -19.7}, {"order": "spins opposed in all of the Co–Co pairs at 4.24 Å, half at 4.38 Å and 1/3 at 6.36 Å", "energy_meV_per_magnetic_atom": -13.3}, {"order": "spins opposed in all of the Co–Co pairs at 4.24 Å, half at 4.38 Å and 2/3 at 6.36 Å", "energy_meV_per_magnetic_atom": -8.3}, {"order": "parallel spins", "energy_meV_per_magnetic_atom": 0}]}, "ground_state": {"method": "r²SCAN", "program": "dft", "energy_above_hull_meV_per_atom": 155}, "notes_on_the_results": {"notes": ["By their coarse meshes of k-points, the list's energies can be several meV off.", "Another structure of this formula, one built by analogy with a form of SrNiSn₂, in space group Cmcm too but with its atoms arranged differently, lies 35 meV per atom below the crystal.", "Spins are parallel out to 4.39 Å, and opposed in all of the Co–Co pairs at 6.34 Å and in all at 6.39 Å. The spins form alternating (101) layers, 1.8 Å apart.", "This is the lowest state found from 15 collinear starts. The list's distances and energies, per Co, are from rougher runs with fewer k-points, on the structure relaxed from parallel spins. With the two compared states relaxed and with the full k-points, this state lies 25 meV per Co below parallel spins. The list leaves out further states, from −2.9 up.", "By our own fit to the orders' energies, the Co–Co pairs at 4.24 Å favour opposed spins, yet this order has them parallel. So a non-collinear order, which this search leaves out, may be lower."]}}